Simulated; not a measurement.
{"formula": "Mg8PdIn2", "space_group": "I4/mmm", "property": "relaxed structure and formation energy", "method": {"name": "r²SCAN", "program": "dft", "known_error": "On alloys and other crystals with few anions or none in our tests, it missed measured formation enthalpies by 0.05 eV per atom and volumes by 1.5% on average. Its competing phases and elements may have used any of our builds. Put on one zero, their energies agreed within 0.13 meV per atom in nine of ten, but about one magnetic run in fifty ended in another state."}, "notes": ["A learned potential took the relaxation's first steps, and DFT finished it. No distortion of lower symmetry was looked for, except any that an order of spins or orbitals brings, so the crystal may be unstable against one.", "The hull is built from a list of measured and predicted phases of these elements, in the same method. Most of those were relaxed by a learned potential and then loosely by DFT, which in a few left the potential's cell as it was.", "In our tests the cohesive energies of 22 transition metals missed by 0.4 eV per atom on average, and a compound carries its elements' errors in proportion.", "The states at the Fermi level are averaged over about 0.1 eV.", "A label such as Mg1 counts that element's sites, in the structure's order.", "The formation energy is relative to hcp Mg, fcc Pd (ferromagnetic in r²SCAN, unlike the real metal; the moments lower that metal by about 10 meV per Pd atom) and tetragonal In.", "Our list of phases has no other structure of this formula, so none was compared."], "structure": {"cell": {"a": 4.571, "c": 22.645}, "sites": [["Mg", "4d", 0, 0.5, 0.25], ["Mg", "4e", 0, 0, 0.1532], ["Mg", "8g", 0, 0.5, 0.0639], ["Pd", "2a", 0, 0, 0], ["In", "4e", 0, 0, 0.34]], "relaxed_in": "r²SCAN", "before_relaxation": {"source": "a calculated one from the Alexandria database", "space_group": "I4/mmm", "cell": {"a": 4.581, "c": 23.041}, "sites": [["Mg", "4d", 0, 0.5, 0.25], ["Mg", "4e", 0, 0, 0.1542], ["Mg", "8g", 0, 0.5, 0.0637], ["Pd", "2a", 0, 0, 0], ["In", "4e", 0, 0, 0.3403]]}}, "values": {"formation_energy_eV_per_atom": -0.23, "energy_above_hull_meV_per_atom": 4, "cohesive_energy_eV_per_atom": 2.28, "band_gap_eV": 0.0, "states_at_fermi_level_per_eV_per_atom": 0.31, "unenhanced_sommerfeld_coefficient_mJ_per_K2_per_mol_of_atoms": 0.72, "density_g_per_cm3": 3.72, "volume_Å3_per_atom": 21.51, "magnetic_order": "none", "dimensions_of_bonding": 3, "is_polar": false, "nearest_neighbours_Å": {"Mg–Pd": 2.71, "Mg–Mg": 2.89, "Mg–In": 3.06}, "neighbours": {"Mg1": "4 In at 3.06 Å and 8 Mg (4 at 3.17 and 4 at 3.23 Å) [cuboctahedron]", "Mg2": "8 Mg (4 at 3.05 and 4 at 3.17 Å) and 4 In at 3.24 Å", "Mg3": "2 Pd at 2.71 Å, 7 Mg (1 at 2.89, 2 at 3.05 and 4 at 3.23 Å) and 2 In at 3.16 Å", "Pd": "8 Mg at 2.71 Å [cube]", "In": "12 Mg (4 at 3.06, 4 at 3.16 and 4 at 3.24 Å) [cuboctahedron]"}, "lowest_mixture_of_other_formulas": [{"formula": "Mg3In", "space_group": "Pm-3m", "share_of_atoms": 0.392, "formation_energy_eV_per_atom": -0.111, "structure_is_from": "the Materials Project"}, {"formula": "Mg6PdIn2", "space_group": "P-62m", "share_of_atoms": 0.378, "formation_energy_eV_per_atom": -0.283, "structure_is_from": "OQMD"}, {"formula": "Mg26Pd7", "space_group": "Fm-3", "share_of_atoms": 0.231, "formation_energy_eV_per_atom": -0.366, "structure_is_by_analogy": true}], "energy_above_that_mixture_meV_per_atom": 4}, "notes_on_the_results": {"notes": ["The relaxed crystal is itself among the listed phases, one from Alexandria.", "No moments survive from a start with parallel spins."]}, "run_times": {"relaxation_and_ground_state": ["The learned potential PET-MAD, first guess at the structure, which DFT may not use (11 atoms): 11 s on 4 vCPUs (Intel Xeon).", "r²SCAN single point, 4 runs (11 atoms): from 8 s (128 k-points, light settings) to 20 s (512 k-points) on 4 vCPUs (AMD EPYC), summing to 52 s.", "r²SCAN relaxation (11 atoms, 243 k-points, 5 steps): 9 s on 16 vCPUs (AMD EPYC).", "r²SCAN single point with band energies (11 atoms, 243 k-points, bands at 87 k-points): 8 s on 16 vCPUs (AMD EPYC).", "Together these used 8.7 vCPU-minutes."]}}